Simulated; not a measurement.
{"formula": "TiNiAs2", "space_group": "Pnma", "property": "optical response and colour of a metal", "method": {"name": "r²SCAN", "program": "dft", "known_error": "In our tests on 21 metals, its reflectance near 633 nm missed the measured one by 4 percentage points in the median, but by 19 to 28 in copper, TiN and AuAl₂, and in an earlier test by 38 in VN."}, "notes": ["The spectrum is that of independent particles, without local fields or spin–orbit coupling. The free electrons' damping isn't calculated, but taken as 0.1 eV. The transitions between bands are smeared by 0.1 eV, and their lifetimes, which would smooth peaks and dips, are left out.", "A reflectance is a flat surface's at normal incidence, and the colour is that of its mirror reflection in daylight. They and ε are means over polarisations. The film is free-standing and has that mean ε, and the sunlight is AM1.5G. The sphere is far smaller than the wavelength, and a value for a range is a mean over photon energy. The dip is the lowest clear local minimum from 390 to 750 nm, and its place is only rough.", "The lowest plasmon is taken as the first energy at which ε₁ rises through zero with an ε₂ under 2, or under 5 if that zero is sharp. The strongest peak of energy loss can lie far higher. Over 8 eV ε₁ often grazes zero, so the plasmon can be many eV wide, and another zero could have counted. Its energy hasn't been tested against measurement."], "values": {"unscreened_plasma_energy_of_free_electrons_eV": 2.99, "least_unscreened_plasma_energy_over_polarisations_eV": 2.36, "polarisation_of_plasmon_and_onset": "along b", "lowest_plasmon_eV": 19.98, "interband_onset_eV": null, "reflectance_percent": {"450 nm": 47, "550 nm": 48, "633 nm": 49, "650 nm": 49}, "permittivity_at_633_nm": {"ε1": 4.5, "ε2": 19}, "dip_in_reflectance": {"wavelength_nm": 500, "reflectance_percent": 46}, "interband_ε2": {"0.5 eV": 65, "0.75 eV": 41, "1 eV": 29, "1.25 eV": 25, "1.5 eV": 25, "2 eV": 19, "3 eV": 17, "5 eV": 12}, "colour_CIELAB": {"L*": 75, "a*": 2, "b*": 1, "C*": 2}, "sunlight_absorbed_by_an_opaque_piece_percent": 46, "daylight_through_a_10_nm_film_percent": 25, "width_of_hyperbolic_range_eV": 0.0, "absorption_of_a_small_sphere_in_water_um2_per_um3": {"400 to 700 nm": 12, "700 to 1350 nm": 5.2}, "mean_interband_ε2_from_800_to_2500_nm": 34}, "structure": {"cell": {"a": 5.458, "b": 3.487, "c": 12.66}, "sites": [["Ti", "4c", 0.0114, 0.25, 0.1688], ["Ni", "4c", 0.0162, 0.25, 0.4095], ["As", "4c", 0.1488, 0.25, 0.6958], ["As", "4c", 0.1992, 0.25, 0.9618]], "relaxed_in": "r²SCAN", "starting_structure": "a calculated one from the Alexandria database"}, "ground_state": {"method": "r²SCAN", "program": "dft", "energy_above_hull_meV_per_atom": 41, "magnetic_order": "none"}, "notes_on_the_results": {"notes": ["The free electrons' plasma energy is 2.99 eV (2.7 along a, 3.8 along b and 2.4 along c). The plasmon is given for light polarised along b, where the crystal conducts best. That polarisation's ε₁ first rises through zero at 1.77 eV, but with an ε₂ of 15 that is too damped to count as a plasmon. The lowest zero that is sharp, or has little loss, is the plasmon at 19.98 eV.", "For light polarised along b, the ε₂ of the transitions between bands is already over 1 at 0.3 eV, the lowest energy that is looked at, so no onset is given. A clear window, in which it stays under 1 just above the plasmon, is looked for only where the plasmon lies under 5 eV.", "At 633 nm, depending on the polarisation, it reflects 50% along a, 45% along b and 52% along c, a contrast of 7 points.", "The absorption of a small sphere of it in water has no strong, clear peak between 0.5 and 5 eV, but rises to 46 μm² per μm³ by 5 eV. The sphere's plasmon needs ε₁ near −3.5 and a small ε₂.", "From 0.58 eV to 1.76 eV, ε₁ is negative for one polarisation and positive for another, and that is the widest of several such stretches. But to count as hyperbolic it has to be larger in size than ε₂ in both, and no such range is 0.05 eV wide. Within that stretch it comes nearest at 0.88 eV, where ε is 3.1 + 38i along a, −25 + 34i along b and 8.5 + 32i along c."]}, "run_times": {"this_property": ["r²SCAN single point with independent-particle optics (16 atoms, 264 k-points, 132-point k-mesh for the optics, 236 bands, k·p interpolation between the k-points): 4.6 min on 4 vCPUs (AMD EPYC)."]}}